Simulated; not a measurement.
{"formula": "AgIn2SbTe2", "space_group": "Cmc2_1", "property": "electric field gradients and quadrupole couplings", "method": {"name": "r²SCAN+rVV10", "program": "dft", "known_error": "In our tests on 74 crystals, 83 quadrupole couplings of various elements lay typically 10% from the measured ones, and within 25% four times in five, though small ones can be far off."}, "notes": ["The gradients are for atoms at rest. Vzz is the tensor's principal value of largest size. A coupling is the size of eQVzz/h, for the isotope's tabulated quadrupole moment Q (Stone, IAEA, INDC(NDS)-0833, 2021).", "Spin–orbit coupling is left out, which can move the gradients at and beside In, Sb and Te. In our tests it moved some heavy elements' by next to nothing, and Bi's in Bi₂Se₃ by over half.", "The remaining notes are on the crystal's structure and ground state.", "r²SCAN+rVV10 puts Cu's and Ag's filled d levels too high, so such a compound's gap is typically 0.6 to 1.1 eV too narrow, and can close."], "values": {"sites": {"Ag": {"Vzz_1e21_V_per_m2": -4.6, "asymmetry": 0.78}, "In": {"Vzz_1e21_V_per_m2": -12.4, "asymmetry": 0.14, "isotope": "115In", "quadrupole_coupling_size_MHz": 232, "highest_NQR_line_MHz": 38.6}, "Sb": {"Vzz_1e21_V_per_m2": -30.5, "asymmetry": 0.29, "Vzz_axis": "at 31° to its shortest bond (to Ag)", "isotope": "121Sb", "quadrupole_coupling_size_MHz": 401, "highest_NQR_line_MHz": 118}, "Te": {"Vzz_1e21_V_per_m2": -19.5, "asymmetry": 0.23}}}, "structure": {"cell": {"a": 13.727, "b": 7.895, "c": 7.571}, "sites": [["Ag", "4a", 0, 0.1789, 0], ["In", "8b", 0.154, 0.3202, 0.4859], ["Sb", "4a", 0, 0.1376, 0.3532], ["Te", "8b", 0.168, 0.3369, 0.8666]], "relaxed_in": "r²SCAN+rVV10", "starting_structure": "a calculated one from the Alexandria database"}, "ground_state": {"method": "r²SCAN+rVV10", "program": "dft", "energy_above_hull_meV_per_atom": 85, "magnetic_order": "none"}, "notes_on_the_results": {"notes": ["By Löwdin's projections, Sb's p orbital along the axis of Vzz holds 1.51 electrons, and the two across it 1.09 each on average. These counts move charge from anions to cations, so they compare only between sites with like neighbours, and to about 0.03 electron. In our tests such counts followed large changes of a gradient, but not always those of about 10%."]}, "run_times": {"this_property": ["r²SCAN+rVV10 single point with electric field gradients (12 atoms, 96 k-points): 43 s on 4 vCPUs (AMD EPYC).", "r²SCAN+rVV10 single point (12 atoms, 96 k-points): 68 s on 4 vCPUs (AMD EPYC).", "Together these used 7.4 vCPU-minutes."]}}